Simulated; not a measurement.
{"formula": "NaHoS2", "space_group": "R-3m", "property": "lattice thermal conductivity", "of": {"temperature_K": 600}, "method": {"name": "the phonons' Boltzmann equation with three-phonon, four-phonon and isotope scattering, and wave-like tunnelling between branches, on forces from r²SCAN", "program": "Our DFT code, phono3py 4.13 and FourPhonon 1.3, with our own scripts for the force constants", "known_error": "In our test of r²SCAN near 300 K on 7 crystals with such strongly damped phonons, it was typically a factor of 1.4 from the measured value, and mostly too low."}, "notes": ["The conductivity is a mean over directions, for the perfect lattice as it is at 0 K, whether or not that survives to this temperature.", "The force constants were fitted to the forces in 108 randomly displaced supercells, with Born charges found by perturbation theory in our DFT code with r²SCAN.", "The strongest bonds set the cubic forces' share, which says little of a loosely held atom.", "The carriers' medians are weighted by the heat that each mode carries, and that of the free path needn't be the product of the other two. These medians follow whichever modes still carry the heat, so more scattering can raise them.", "The carriers' speed along a direction is only its part that way, and the figures that name no direction are of the mean.", "Branches are counted from the lowest at each wavevector.", "The phonons' mesh has 3,969 wavevectors, and a listed mode's share of the heat is that of all its equivalent wavevectors together. The modes nearest Γ also stand for the longer waves that the mesh misses, so their shares, and those of the lowest frequencies, depend on the mesh. The four-phonon rates are sampled at random, so the lifetime and share of a mode that is scattered mostly that way can be far off.", "Tunnelling between branches is in the conductivity, and is left out of the shares of the heat and of the medians.", "The 4f levels of Ho, which scatter phonons and hold heat in a real crystal, are left out.", "Wavevectors q are in the reciprocal axes of the conventional cell.", "Our tests of these vibrations against measurement had no crystal with a partly filled 4f shell in the core.", "The remaining notes are on the crystal's structure and ground state.", "Ho is calculated as trivalent, with its 4f electrons held in the core, so their moment and levels are left out. Its PAW file is pslibrary's, regenerated with an added f projector that was set by agreement with VASP.", "The gap in r²SCAN is usually too narrow, but the 4f levels that are left out, above all Pr's and Tb's, can really lie inside a wide gap, and make the real one narrower still."], "caution": "Some of these results are doubtful; see the notes after them.", "values": {"conductivity_W_per_m_K": 2.0, "conductivity_by_axis_W_per_m_K": {"a": 2.5, "b": 2.5, "c": 1.0}, "isotopically_pure_conductivity_W_per_m_K": 2.0, "conductivity_in_100_nm_grains_W_per_m_K": 1.6, "conductivity_by_axis_within_one_100_nm_grain_W_per_m_K": {"a": 2.1, "b": 2.1, "c": 0.68}, "frequency_below_which_heat_is_carried_in_100_nm_grains_cm-1": {"50%": 75, "90%": 144}, "percent_of_heat_by_the_lowest_three_branches_in_100_nm_grains": 88, "lattice_thermal_diffusivity_mm2_per_s": 1.1, "isochoric_heat_capacity_MJ_per_m3_K": 1.82, "heat_carriers": {"median_free_path_nm": 9.3, "median_speed_km_per_s": 2.3, "median_lifetime_ps": 4.1, "percent_of_heat_capacity_that_carries_half_the_heat": 2.5}, "heat_carriers_along_the_best_direction": {"median_speed_km_per_s": 1.7, "median_lifetime_ps": 3.8, "percent_of_heat_capacity_that_carries_half_the_heat": 2.0}, "heat_carriers_along_the_worst_direction": {"median_speed_km_per_s": 1.9, "median_lifetime_ps": 12, "percent_of_heat_capacity_that_carries_half_the_heat": 0.09}, "frequency_below_which_heat_is_carried_cm-1": {"50%": 67, "90%": 124}, "percent_of_heat_by_frequency_cm-1": {"0 to 25": 18, "25 to 50": 18, "50 to 75": 22, "75 to 100": 23, "100 to 125": 10, "125 to 150": 2, "150 to 175": 1, "175 to 200": 1, "200 to 225": 2, "over 225": 4}, "percent_of_heat_by_branch": {"1": 18, "2": 34, "3": 39, "4": 1, "5": 2, "6": 1, "7 to 12": 6}, "modes_that_carry_the_most_heat": [{"branch": 3, "at": "q = (1/21, 0, 0)", "equivalent_wavevectors": 6, "frequency_cm-1": 24, "speed_km_per_s": 5.0, "lifetime_ps": 27, "percent_of_heat": 4.1}, {"branch": 3, "at": "q = (0, 0, 1/3)", "equivalent_wavevectors": 2, "frequency_cm-1": 22, "speed_km_per_s": 3.8, "lifetime_ps": 74, "percent_of_heat": 3.1}, {"branch": 2, "at": "q = (1/21, 0, 1/3)", "equivalent_wavevectors": 6, "frequency_cm-1": 19, "speed_km_per_s": 2.6, "lifetime_ps": 64, "percent_of_heat": 2.7}, {"branch": 1, "at": "q = (0, 1/21, 1/3)", "equivalent_wavevectors": 6, "frequency_cm-1": 20, "speed_km_per_s": 2.6, "lifetime_ps": 50, "percent_of_heat": 2.2}, {"branch": 2, "at": "q = (1/21, 0, 0)", "equivalent_wavevectors": 6, "frequency_cm-1": 14, "speed_km_per_s": 3.0, "lifetime_ps": 27, "percent_of_heat": 1.5}, {"branch": 1, "at": "q = (1/21, 0, 1/3)", "equivalent_wavevectors": 6, "frequency_cm-1": 19, "speed_km_per_s": 2.5, "lifetime_ps": 34, "percent_of_heat": 1.3}, {"branch": 3, "at": "q = (1/21, 1/21, 0)", "equivalent_wavevectors": 6, "frequency_cm-1": 40, "speed_km_per_s": 4.8, "lifetime_ps": 11, "percent_of_heat": 1.3}, {"branch": 3, "at": "q = (0, 1/21, 1/3)", "equivalent_wavevectors": 6, "frequency_cm-1": 30, "speed_km_per_s": 4.1, "lifetime_ps": 12, "percent_of_heat": 1.3}], "heat_capacity_weighted_anharmonic_linewidth_percent_of_frequency": 5.0, "that_linewidth_without_four_phonon_scattering_percent": 3.1, "cubic_forces_at_classical_thermal_displacements_percent_of_harmonic": 28, "four_phonon_percent_of_heat_carrying_phonons_scattering": 16, "tunnelling_percent_of_conductivity": 6}, "structure": {"cell": {"a": 3.949, "c": 19.832}, "sites": [["Na", "3a", 0, 0, 0], ["Ho", "3b", 0, 0, 0.5], ["S", "6c", 0, 0, 0.2424]], "relaxed_in": "r²SCAN", "starting_structure": "a measured one from the Crystallography Open Database"}, "ground_state": {"method": "r²SCAN", "program": "our DFT code", "energy_above_hull_meV_per_atom": 0, "magnetic_order_without_4f_moments": "none"}, "notes_on_the_results": {"notes": ["The conductivity would be 23% higher without four-phonon scattering, and 1% lower in the relaxation-time approximation.", "Our own correction for the longest sound waves, which phono3py's mesh samples poorly, gives 7% of the conductivity.", "The grains' walls are taken to scatter every phonon. The conductivity in grains includes 0.13 W/(m K) of tunnelling, which was calculated again with the walls' scattering added to the modes' widths. The values by axis within one grain include tunnelling.", "Tunnelling isn't calculated again for the mean values without four-phonon scattering and with one isotope of each element, but is held at 0.13 W/(m K).", "By the fitted force constants, the lowest optical mode at Γ is 121 cm⁻¹, moving the atoms mostly perpendicular to c, with 75% of its kinetic energy on Na and 20% on Ho; and the lowest mode of the waves that double the cell, at q = (0, 0, 3/2), is 41 cm⁻¹, moving the atoms mostly perpendicular to c, with 80% of its kinetic energy on Ho and 20% on S. A mode can be low because its atoms are heavy, so these shares needn't show which atom is held most loosely.", "At 600 K its phonons are strongly damped. Heat then also shifts their frequencies, which is left out, and can change the value by a third or more.", "A separate calculation of its harmonic spectrum, by frozen waves, found no imaginary mode at its own wavevectors.", "The remaining notes are on the crystal's structure and ground state.", "Learned potentials relaxed some other structures of this formula and put them higher, and DFT didn't calculate them, so one may still be lower."]}, "run_times": {"this_property": ["Drawing of randomly displaced supercells: 1 s on 4 vCPUs (AMD EPYC).", "Our DFT code, r²SCAN single point, 104 runs: from 8 s (16 atoms, 2×2×2 k-mesh) to 29 s (32 atoms, 12 k-points) on 4 vCPUs (AMD EPYC), summing to 32 min.", "Our DFT code, r²SCAN single point, 8 runs: from 9 s (28 atoms, 18 k-points) to 17 s (32 atoms, 24 k-points) on 16 vCPUs, summing to 1.9 min.", "Our DFT code, r²SCAN DFPT permittivity and Born charges with their ground state (4 atoms, 108 k-points, 256-point k-mesh for the field's response in a reduced basis, 400-point k-mesh for the sum of the electric susceptibility): 80 s on 4 vCPUs (AMD EPYC).", "phono3py and FourPhonon, phonon Boltzmann transport with three-phonon scattering and randomly sampled four-phonon processes, after a fit of force constants to given forces (4 atoms, 3,969 three-phonon q-points): 3.7 min on 16 vCPUs (AMD EPYC).", "Together these used 3.7 vCPU-hours."]}}